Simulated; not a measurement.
{"formula": "BiCoSnO5", "space_group": "C2/c", "property": "electric field gradients and quadrupole couplings", "method": {"name": "r²SCAN+U (U = 2.3 eV on Co)", "program": "dft", "known_error": "In our tests on 74 crystals, none a known magnet or with a U, 83 quadrupole couplings lay typically 10% from the measured ones, but small ones can be far off, and in four salts with nearly degenerate d orbitals Fe's Mössbauer splittings were mostly 1.6 to 3 times too large."}, "notes": ["The gradients are for atoms at rest. Vzz is the tensor's principal value of largest size. A coupling is the size of eQVzz/h, for the isotope's tabulated quadrupole moment Q (Stone, IAEA, INDC(NDS)-0833, 2021, and for Bi arXiv:2503.19488). A site's number counts its element's sites in the structure's order. The gradients are calculated with harder PAW data than usual, which can change the gradients at elements other than Bi by about a tenth.", "Spin–orbit coupling is left out, which can move the gradients at and beside Bi and Sn. In our tests it moved some heavy elements' by next to nothing, and Bi's in Bi₂Se₃ by over half.", "The gradients are those of the magnetic state, whose order, uneven filling of the orbitals or slight distortion can give a site a gradient or an asymmetry that the structure's symmetry forbids. Where it makes a site's atoms differ, the largest is given. An NQR line leaves out the hyperfine field of that order, which would split it.", "The remaining notes are on the crystal's structure and ground state.", "In our tests on oxides, the gap in r²SCAN with a U missed measured ones by 0.5 eV on average, and was about as often too wide as too narrow.", "r²SCAN+U can choose the wrong magnetic order, or give one to a crystal that really has none."], "caution": "The crystal's structure or ground state is in some doubt; see the notes after the results.", "structure": {"cell": {"a": 6.702, "b": 9.389, "c": 7.379, "beta": 113.16}, "sites": [["Bi", "4e", 0, 0.3247, 0.25], ["Co", "4e", 0, 0.6745, 0.25], ["Sn", "4a", 0, 0, 0], ["O", "4e", 0, 0.0862, 0.25], ["O", "8f", 0.1069, 0.2059, 0.6051], ["O", "8f", 0.1794, 0.4519, 0.931]], "relaxed_in": "r²SCAN+U (U = 2.3 eV on Co)", "starting_structure": "a calculated one from the Alexandria database"}, "values": {"sites": {"Bi": {"Vzz_1e21_V_per_m2": 45.0, "asymmetry": 0.46, "Vzz_axis": "at 90° to its shortest bond (to O)", "isotope": "209Bi", "quadrupole_coupling_size_MHz": 459, "highest_NQR_line_MHz": 75.2}, "Co": {"Vzz_1e21_V_per_m2": -15.4, "asymmetry": 0.02, "isotope": "59Co", "quadrupole_coupling_size_MHz": 156, "highest_NQR_line_MHz": 33.5}, "Sn": {"Vzz_1e21_V_per_m2": 9.71, "asymmetry": 0.51}, "O1": {"Vzz_1e21_V_per_m2": -9.19, "asymmetry": 0.26, "isotope": "17O", "quadrupole_coupling_size_MHz": 5.69, "highest_NQR_line_MHz": 1.68}, "O2": {"Vzz_1e21_V_per_m2": 2.55, "asymmetry": 0.47, "isotope": "17O", "quadrupole_coupling_size_MHz": 1.58, "highest_NQR_line_MHz": 0.455}, "O3": {"Vzz_1e21_V_per_m2": 4.52, "asymmetry": 0.67, "isotope": "17O", "quadrupole_coupling_size_MHz": 2.79, "highest_NQR_line_MHz": 0.781}}}, "ground_state": {"method": "r²SCAN+U", "program": "dft", "energy_above_hull_meV_per_atom": 133, "magnetic_order": "antiferromagnetic"}, "notes_on_the_results": {"notes": ["By Löwdin's projections, Bi's p orbital along the axis of Vzz holds 0.45 electrons, and the two across it 0.53 each on average. These counts move charge from anions to cations, so they compare only between sites with like neighbours, and to about 0.03 electron. In our tests an imbalance of under 0.2 electron followed the gradient poorly.", "The remaining notes are on the crystal's structure and ground state.", "The electrons with a U may settle in several states, and this is the lowest that a search found in this cell."]}, "run_times": {"this_property": ["r²SCAN+U single point with electric field gradients (32 atoms, 96 k-points, spin-polarised, 800 eV cutoff): 4.1 min on 16 vCPUs (AMD EPYC).", "r²SCAN+U single point (32 atoms, 96 k-points, spin-polarised): 78 s on 16 vCPUs (AMD EPYC).", "Together these used 86 vCPU-minutes."]}}